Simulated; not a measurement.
{"formula": "Rb2TlTiCl6", "space_group": "Pmmn", "property": "relaxed structure and formation energy", "method": {"name": "r²SCAN+U+rVV10 (U = 1.4 eV on Ti)", "program": "our DFT code", "known_error": "On oxides and halides with a U in our tests, it missed measured formation enthalpies by 0.03 eV per atom and volumes by 2% on average. Its competing phases and elements may have used any of our builds. Put on one zero, their energies agreed within 0.13 meV per atom in nine of ten, but about one magnetic run in fifty ended in another state."}, "notes": ["A learned potential took the relaxation's first steps, and DFT finished it. No distortion of lower symmetry was looked for, except any that an order of spins or orbitals brings, so the crystal may be unstable against one.", "The values with spin–orbit coupling rest on a further run, with no atom moved and the spins started along c. All the others leave it out. In our tests on six compounds, our DFT code and VASP differed by 0.01 eV per atom on average in the coupling's effect on the formation energy.", "The hull is built from a list of measured and predicted phases of these elements, in the same method. Most of those were relaxed by a learned potential and then loosely by DFT, which in a few left the potential's cell as it was.", "The energies of the metals with a U, and of O₂, F₂ and Cl₂, each have a shift that is fitted to measured formation enthalpies.", "A label such as Cl1 counts that element's sites, in the structure's order.", "The formation energy is relative to bcc Rb, hcp Tl, Ti's fitted energy and Cl₂'s fitted energy.", "Our list of phases has no other structure of this formula, so none was compared.", "In our tests on five chlorides and bromides, the gap in r²SCAN with a U was up to 1.5 eV too narrow.", "r²SCAN+U+rVV10 can choose the wrong magnetic order, or give one to a crystal that really has none.", "A U can give moments to a compound with one d electron that really has none, as it does the metal SrVO₃, and VO₂, whose ions really pair."], "caution": "Some of these results are doubtful; see the notes after them.", "structure": {"origin_choice": 2, "cell": {"a": 7.105, "b": 10.706, "c": 8.396}, "sites": [["Rb", "4e", 0.25, 0.0292, 0.1885], ["Tl", "2a", 0.25, 0.25, 0.694], ["Ti", "2b", 0.25, 0.75, 0.8001], ["Cl", "4e", 0.25, 0.5212, 0.8017], ["Cl", "4f", 0.5059, 0.25, 0.399], ["Cl", "4f", 0.5152, 0.25, 0.9871]], "relaxed_in": "r²SCAN+U+rVV10 (U = 1.4 eV on Ti)", "before_relaxation": {"source": "a calculated one from the Alexandria database", "space_group": "Pmmn", "origin_choice": 2, "cell": {"a": 7.319, "b": 10.923, "c": 8.448}, "sites": [["Rb", "4e", 0.25, 0.0344, 0.1874], ["Tl", "2a", 0.25, 0.25, 0.6961], ["Ti", "2b", 0.25, 0.75, 0.7968], ["Cl", "4e", 0.25, 0.5259, 0.7977], ["Cl", "4f", 0.5099, 0.25, 0.4006], ["Cl", "4f", 0.5197, 0.25, 0.991]]}}, "values": {"formation_energy_eV_per_atom": -1.898, "energy_above_hull_meV_per_atom": 37, "band_gap_eV": 1.69, "gap_is_direct": true, "least_direct_gap_eV": 1.69, "density_g_per_cm3": 3.31, "volume_Å3_per_atom": 31.94, "magnetic_order": "ferromagnetic", "kind_of_order_is_decided_in_this_method": false, "net_moment_μB_per_formula_unit": 1.0, "formation_energy_with_spin_orbit_eV_per_atom": -1.88, "band_gap_with_spin_orbit_eV": 1.69, "dimensions_of_bonding": 3, "is_polar": false, "nearest_neighbours_Å": {"Ti–Cl": 2.41, "Tl–Cl": 3.04, "Rb–Cl": 3.29}, "neighbours": {"Rb": "9 Cl at 3.29 to 3.73 Å", "Tl": "6 Cl (2 at 3.04, 2 at 3.07 and 2 at 3.10 Å)", "Ti": "6 Cl (2 at 2.41, 2 at 2.44 and 2 at 2.45 Å) [TiCl₆ octahedron, angles 86 to 92°]", "Cl1": "1 Ti at 2.45 Å, 1 Tl at 3.04 Å and 3 Rb (1 at 3.29 and 2 at 3.55 Å)", "Cl2": "1 Ti at 2.41 Å, 1 Tl at 3.07 Å (Ti–Cl–Tl 170°) and 2 Rb at 3.47 Å", "Cl3": "1 Ti at 2.44 Å, 1 Tl at 3.10 Å and 4 Rb (2 at 3.46 and 2 at 3.73 Å)"}, "lowest_mixture_of_other_formulas": [{"formula": "Rb3Ti2Cl9", "space_group": "Cmc2_1", "share_of_atoms": 0.7, "formation_energy_eV_per_atom": -2.116, "structure_is_by_analogy": true}, {"formula": "TlCl", "space_group": "Pm-3m", "share_of_atoms": 0.2, "formation_energy_eV_per_atom": -1.158, "structure_is_from": "the Materials Project"}, {"formula": "RbCl", "space_group": "Pm-3m", "share_of_atoms": 0.1, "formation_energy_eV_per_atom": -2.226, "structure_is_from": "the Materials Project"}], "energy_above_that_mixture_meV_per_atom": 37}, "notes_on_the_results": {"notes": ["Through its 6 Cl, Tl shares corners with 6 Ti. Through its 6 Cl, Ti shares corners with 6 Tl. That count leaves out Rb.", "The RbCl in the mixture lies 5 meV per atom below its usual form, which is in space group Fm-3m (COD 9009736).", "The magnetic order is undecided, since the lowest states are too close to rank with confidence. The spins lie 7.1 Å or more apart and hardly couple, so they would be paramagnetic at all but the lowest temperatures.", "The gap depends on the order: in r²SCAN+U+rVV10 and on the same k-points, another state, with opposed spins and no net moment, has a gap that is 0.10 eV wider.", "Occupations of the d shells' natural orbitals, out of 1 for each spin, with U = 1.4 eV on Ti: Ti, majority 0.99, 0.27, 0.24, 0.10 × 2 and minority 0.23, 0.22, 0.09 × 2, 0.07.", "The electrons with a U may settle in several states, and this is the lowest that a search found in this cell.", "The band gap is direct, at Γ. Both edges of the gap belong to the majority spin. The conduction bands are as low at a point near k = (0, 0.31, 0), to within 0.01 eV. Here k is in the reciprocal axes of the conventional cell."]}, "run_times": {"relaxation_and_ground_state": ["The learned potential PET-MAD, first guess at the structure, which DFT may not use (20 atoms): 15 s on 4 vCPUs (AMD EPYC).", "Our DFT code, r²SCAN+U+rVV10 single point, 5 runs (20 atoms): from 24 s (12 k-points, spin-polarised, light settings) to 46 s (16 k-points, spin-polarised) on 4 vCPUs (Intel Xeon), summing to 2.9 min.", "Our DFT code, r²SCAN+U+rVV10 single point, 8 runs (spin-polarised, light settings): from 12 s (20 atoms, 24 k-points) to 33 s (40 atoms, 16 k-points) on 16 vCPUs (Intel Xeon), summing to 2.6 min.", "Our DFT code, r²SCAN+U+rVV10 search for the lowest filling of the orbitals, 2 runs (20 atoms, 4 k-points, spin-polarised, light settings): 50 s to 3.4 min each on 4 vCPUs (Intel Xeon).", "Our DFT code, r²SCAN+U+rVV10 relaxation, 3 runs (20 atoms, spin-polarised): from 19 s to 61 s (both of those: 72 k-points, 2 steps) on 16 vCPUs (Intel Xeon), summing to 2.0 min.", "Our DFT code, r²SCAN+U+rVV10 single point with band energies, 3 runs (20 atoms, spin-polarised): from 19 s (72 k-points, bands at 11 k-points) to 44 s (72 k-points, bands at 56 k-points) on 16 vCPUs (Intel Xeon), summing to 84 s.", "Our DFT code, r²SCAN+U+rVV10+SOC single point with band energies (20 atoms, 12 k-points, bands at 18 k-points): 66 s on 16 vCPUs (Intel Xeon).", "Together these used 2.4 vCPU-hours."]}}